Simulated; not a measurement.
{"formula": "Ce(CO3)2", "space_group": "I-42d", "property": "Bader charges", "method": {"name": "r²SCAN, with Bader's analysis of the density", "program": "our DFT code", "known_error": "In our tests on over 100 crystals, our DFT code's and VASP's mean charges of an element differed by 0.01 e in the median, and by about 0.3 e at most, in perchlorates, where our DFT code's match a calculation with all the electrons."}, "notes": ["A Bader charge is not an oxidation state: in a salt it's usually smaller, and in an alloy it also counts how the atoms share the space.", "Our own script averages the atoms' charges, and gives any maximum of the density on a bond between two like atoms of a non-metal or metalloid to those atoms.", "The remaining notes are on the crystal's structure and ground state.", "The gap in r²SCAN is typically 20 to 30% too narrow, by our tests."], "structure": {"cell": {"a": 7.997, "c": 6.542}, "sites": [["Ce", "4a", 0, 0, 0], ["C", "8d", 0.317, 0.25, 0.125], ["O", "8d", 0.1554, 0.25, 0.125], ["O", "16e", 0.1051, 0.1378, 0.7238]], "relaxed_in": "r²SCAN", "starting_structure": "a calculated one from the Alexandria database"}, "values": {"mean_charges_e": {"Ce": 2.58, "C": 2.42, "O": -1.24}, "mean_basin_volumes_Å3": {"Ce": 15.1, "C": 3.2, "O": 13.9}}, "ground_state": {"method": "r²SCAN", "program": "our DFT code", "energy_above_hull_meV_per_atom": 0, "magnetic_order": "none"}, "run_times": {"this_property": ["Our DFT code, r²SCAN single point with Bader charges (18 atoms, 192 k-points): 69 s on 4 vCPUs (Intel Xeon)."]}}